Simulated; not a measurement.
{"formula": "PuIr6Si4", "space_group": "P-6m2", "property": "plasma frequency and Fermi velocity", "method": {"name": "r²SCAN", "program": "The DFT code and BoltzTraP2 26.3.1", "known_error": "In our tests on 28 metals, its plasma frequencies missed the measured ones by 13% in the median and were mostly too high, most of all in the magnets Fe and FeSn, at 1.7 and 2.6 times the measured."}, "notes": ["BoltzTraP2 interpolated the bands from 2158 irreducible k-points. The sums over the Fermi surface are at 300 K, without spin–orbit coupling. The plasma frequency is Drude's, unscreened. All electrons are taken to have one mean free path λ, which isn't calculated. Correlations that make electrons heavier are left out.", "In reality an actinide's 5f bands are much changed by spin–orbit coupling and by correlation, which are left out, so these figures are only a rough guide wherever those bands reach the Fermi level.", "These are the figures of the magnetic order that is given, and can change much with that order.", "The remaining notes are on the crystal's structure and ground state.", "A partly filled 5f shell has several states in r²SCAN, and a calculation can end in one that is up to 0.1 eV per atom above the lowest, with another gap and another ranking of the magnetic orders. In our tests, r²SCAN's volumes for metals with moments on plutonium ran from 6% too small to 10% too large.", "The ground state's moments on plutonium are the spins alone, without the orbital moments that spin–orbit coupling brings. The real moments on plutonium, and their order, may be quite different, and in many such metals they vanish.", "DFT can miss strong correlation in the 5f bands of plutonium, so the real states at the Fermi level may be quite different.", "r²SCAN can give a metal moments that are too large, or that the real one lacks, and can choose the wrong order."], "caution": "The crystal's structure or ground state is in some doubt; see the notes after the results.", "values": {"plasma_frequency_eV": 1.34, "rms_fermi_velocity_1e5_m_per_s": 1.51, "resistivity_times_mean_free_path_1e-16_ohm_m2": 45.3, "lowest_plasma_frequency_eV": 1.23, "highest_plasma_frequency_eV": 1.54, "resistivity_times_mean_free_path_along_best_axis_1e-16_ohm_m2": 35.9, "resistivity_times_mean_free_path_along_worst_axis_1e-16_ohm_m2": 52.1}, "structure": {"cell": {"a": 6.99, "c": 3.837}, "sites": [["Pu", "1a", 0, 0, 0], ["Ir", "3j", 0.5328, 0.4672, 0], ["Ir", "3k", 0.1987, 0.8013, 0.5], ["Si", "1c", "1/3", "2/3", 0], ["Si", "3k", 0.8023, 0.1977, 0.5]], "relaxed_in": "r²SCAN", "starting_structure": "a calculated one from the Alexandria database"}, "ground_state": {"method": "r²SCAN", "program": "dft", "energy_above_hull_meV_per_atom": 0, "magnetic_order": "antiferromagnetic"}, "notes_on_the_results": {"notes": ["The plasma frequency is 1.23 eV in the ab plane and 1.54 along c, with a root mean square of 1.34. On their own k-mesh, these sums have 0.45 states per eV and atom at the Fermi level.", "The resistivity times λ is 52.1 × 10⁻¹⁶ Ω m² in the ab plane and 35.9 along c, with a harmonic mean of 45.3.", "The remaining notes are on the crystal's structure and ground state.", "In its magnetic order, a distortion shifts atoms by up to 0.01 Å, which is averaged out in the structure that is given."]}, "run_times": {"this_property": ["r²SCAN single point with band energies, 16 runs (22 atoms, 384 k-points, spin-polarised): from 4.6 min (bands at 359 k-points) to 15 min (bands at 360 k-points) on 16 vCPUs, summing to 2.4 h.", "BoltzTraP2, band interpolation and Boltzmann transport, 5 runs (22 atoms): from 5 s (18 bands, 48 irreducible k-points) to 39 s (20 bands, 2,158 irreducible k-points) on 4 vCPUs (AMD EPYC), summing to 66 s.", "Together these used 39 vCPU-hours."]}}